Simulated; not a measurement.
{"formula": "ZnSnAs2", "space_group": "I-42d", "property": "relaxed structure and ground state", "method": {"name": "RPBE", "program": "dft", "in_general": "The crystal is relaxed with density functional theory in a plane-wave PAW code, using RPBE, a GGA functional, with spin. DFT starts from a learned potential's guess (PET-MAD or PET-OMat) where that lies near the starting structure, and from the starting structure too where the guess goes far. A few collinear magnetic orders are tried wherever a moment survives, and the relaxation keeps the starting symmetry unless such an order lowers it. All this is at 0 K, for perfectly ordered crystals, without zero-point energy, spin–orbit coupling, a Hubbard U or long-range dispersion forces."}, "structure": {"cell": {"a": 6.006, "c": 12.044}, "sites": [["Zn", "4a", 0, 0, 0], ["Sn", "4b", 0, 0, 0.5], ["As", "8d", 0.2281, 0.25, 0.125]], "relaxed_in": "RPBE", "starting_structure": "a measured one from the Crystallography Open Database", "before_relaxation": {"space_group": "I-42d", "cell": {"a": 5.851, "c": 11.702}, "sites": [["Zn", "4a", 0, 0, 0], ["Sn", "4b", 0, 0, 0.5], ["As", "8d", 0.237, 0.25, 0.125]]}}, "values": {"volume_Å3_per_atom": 27.15, "density_g_per_cm3": 5.11, "formation_energy_eV_per_atom": -0.171, "band_gap_eV": 0.0, "magnetic_order": "none"}, "measured": ["Measured at an unlisted temperature: a = 5.851 Å and c = 11.702 Å (Pfister, Acta Crystallographica 16, 153, 1963; COD 2310651). The relaxed volume is 8.4% larger. In the measured cell, the relaxed fractional coordinates put every atom within 0.06 Å of its measured place."], "notes_on_the_results": {"notes": ["Relaxed ZnSnAs₂: space group I-42d, 8 atoms in the primitive cell, 27.15 Å³ per atom, 5.11 g/cm³", "Neighbours: Zn has 4 As at 2.53 Å [ZnAs₄ tetrahedron]. Sn has 4 As at 2.68 Å [SnAs₄ tetrahedron]. As has 2 Zn at 2.53 Å and 2 Sn at 2.68 Å.", "Formation energy: −0.171 eV per atom, from hcp Zn (space group P6_3/mmc), grey Sn (space group Fd-3m) and grey As (space group R-3m).", "Magnetism: no moments survive from a start with parallel spins.", "Band gap (RPBE): none, or under 0.05 eV, as the valence and conduction bands touch or nearly do. They are at most 0.01 eV apart, and the search goes no further. The density of states at the Fermi level, averaged over about 0.1 eV, is under 0.02 per eV per atom."]}, "run_times": {"this_calculation": ["RPBE single point, 4 runs (8 atoms): from 6 s (147 k-points, light settings) to 21 s (75 k-points, spin-polarised) on 4 vCPUs (Intel Xeon), summing to 57 s.", "RPBE relaxation (8 atoms, 200 k-points, 5 steps): 54 s on 4 vCPUs (Intel Xeon).", "RPBE single point with band energies, 3 runs (8 atoms, 200 k-points): from 14 s (bands at 3 k-points) to 34 s (bands at 112 k-points) on 4 vCPUs (Intel Xeon), summing to 65 s.", "RPBE single point with band energies (8 atoms, 200 k-points, bands at 301 k-points): 20 s on 16 vCPUs (Intel Xeon).", "Together these used 17 vCPU-minutes."]}}